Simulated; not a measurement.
{"formula": "Sr5InGa2", "space_group": "I4/mcm", "property": "orbital make-up of the electronic states", "method": {"name": "r²SCAN, with Löwdin's projections of the states", "program": "our DFT code", "known_error": "In our tests on 61 crystals, our DFT code and VASP agreed within 0.05 eV on a centre and 1 point on a share nine times in ten, but another choice of orbitals often changes a share by 10 to 60% of itself, and typically moves a centre by 0.1 eV, or by 0.3 for an early metal's d and 0.7 for a metal's p."}, "notes": ["Our DFT code projects the states on free atoms' orbitals, made orthogonal by Löwdin's method, and our own script averages over energy, so counts and shares are approximate."], "caution": "The crystal's structure or ground state is in some doubt; see the notes after the results.", "values": {"filled_shells": null, "shares_at_the_fermi_level_percent": null}, "structure": {"cell": {"a": 8.474, "c": 16.387}, "sites": [["Sr", "4c", 0, 0, 0], ["Sr", "16l", 0.179, 0.679, 0.1412], ["In", "4a", 0, 0, 0.25], ["Ga", "8h", 0.3976, 0.8976, 0]], "relaxed_in": "r²SCAN", "starting_structure": "a calculated one from the Alexandria database"}, "ground_state": {"method": "r²SCAN", "program": "our DFT code", "energy_above_hull_meV_per_atom": 0, "magnetic_order": "ferromagnetic"}, "notes_on_the_results": {"notes": ["A run for this analysis departs from the ground state's: a moment differs by 0.39 μB. So one of the two isn't converged, or they are in different states. For that reason its figures, which follow, don't count as the crystal's values. Filled states per atom, of the shells that this analysis covers, with their centre, and in brackets their mean energies around the 10% and the 90% mark: In 5s, 1.6 electrons at −5.07 eV (−5.26 to −3.44); In 5p, 3.7 electrons at −0.81 eV (−1.98 to −0.26); Ga 4s, 1.5 electrons at −5.83 eV (−7.20 to −3.31); Ga 4p, 3.1 electrons at −1.25 eV (−3.69 to −0.30). Energies are from the Fermi level, and states are counted down to −17 eV. A shell may have gaps between its marks, and a little weight in a distant band can pull either one far out.", "A run for this analysis departs from the ground state's: a moment differs by 0.39 μB. So one of the two isn't converged, or they are in different states. For that reason its figures, which follow, don't count as the crystal's values. States at the Fermi level, per eV and per atom of each element: Sr 4d 0.453, In 5s 0.005, In 5p 0.550, Ga 4s 0.007 and Ga 4p 0.692. So the states there are 48% Sr 4d, 12% In 5p, 29% Ga 4p and 10% in other orbitals. The d shell of Sr is wide enough to take in part of its neighbours' states, so its share can be too high. All the states, of both spins, per eV and atom: 0.587 at the Fermi level. Below it they average 0.569 over 0.3 eV and 0.747 over 1.5 eV, and above it 0.909 and 0.686. Within 1.5 eV of the Fermi level, and averaged over about 0.1 eV, that density is highest (1.48) at −0.40 eV, and stays above half of that from −0.78 to −0.23 eV. It is lowest (0.19) at +1.00 eV.", "The remaining notes are on the crystal's structure and ground state.", "DFT often gives a metal weak moments that the real one lacks, so this one's may not be real."]}, "run_times": {"this_property": ["Our DFT code, r²SCAN single point with density of states, 8 runs (16 atoms, 9×9×9 k-mesh for the density of states, spin-polarised): from 2.0 min (5×5×5 k-mesh) to 5.6 min (7×7×7 k-mesh) on 16 vCPUs, summing to 28 min.", "Of these, the runs added for the analysis of the shells (methods run: r²SCAN) used 4.0 vCPU-hours.", "Of these, the runs added for the analysis of the Fermi level (methods run: r²SCAN) used 3.6 vCPU-hours.", "A calculation may also rest on runs that weren't added for it."]}}